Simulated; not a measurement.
{"formula": "Sc2Zn3", "space_group": "Cmcm", "property": "surface energy and work function", "of": {"face": "(0 0 1)", "termination": "Sc2Zn3, with Sc2Zn3 at 2.14 Å beneath it as cut"}, "method": {"name": "r²SCAN on a slab", "program": "dft", "known_error": "In our r²SCAN tests on four faces of Fe and Ni, work functions were 0.25 to 1.0 eV too low, and Fe's mean surface energy matched measurement; other magnets' are untested."}, "notes": ["The slab was started in the crystal's magnetic order, and no other was tried at the face.", "The surface stress is rough: in our test on one face of a metal, it went from 0.8 to 1.9 N/m with the mesh and the thickness.", "The cut breaks 28.7 Sc–Zn (2.87 to 2.98 Å), 7.2 Zn–Zn (2.46 to 2.54 Å) and 4.8 Sc–Sc (3.32 Å) bonds per nm², for the two new faces together.", "The slab is bare and stoichiometric. A learned potential (PET-OMat) chose its cut and starting positions, from which r²SCAN relaxed it. A reconstruction may have been missed, and no other thickness was tried."], "caution": "The crystal's structure or ground state is in some doubt; see the notes after the results.", "values": {"surface_energy_J_per_m2": 1.57, "work_function_eV": 4.0, "tensile_surface_stress_averaged_over_directions_N_per_m": 1.0, "outer_atoms_move_out_from_slab_middle_A": {"Sc": {"least": -0.14, "greatest": -0.03}, "Zn": 0.01}}, "structure": {"cell": {"a": 3.254, "b": 25.725, "c": 4.284}, "sites": [["Sc", "4c", 0, 0.0739, 0.25], ["Sc", "4c", 0, 0.7879, 0.25], ["Zn", "4c", 0, 0.3802, 0.25], ["Zn", "4c", 0, 0.4764, 0.25], ["Zn", "4c", 0, 0.6729, 0.25]], "relaxed_in": "r²SCAN", "starting_structure": "a calculated one from the Alexandria database", "slab": {"atoms": 60, "thickness_A": 12.9, "surface_cell": {"a": 3.25, "b": 25.73, "gamma": 90.0}}}, "ground_state": {"method": "r²SCAN", "program": "dft", "energy_above_hull_meV_per_atom": 34, "magnetic_order": "antiferromagnetic", "kind_of_order_is_decided_in_this_method": false}, "notes_on_the_results": {"notes": ["The remaining notes are on the crystal's structure and ground state.", "The magnetic order is undecided, since the lowest states are too close to rank with confidence. DFT often gives a metal weak moments that the real one lacks, so this one's may not be real."]}, "run_times": {"this_property": ["The learned potential PET-OMat, first guess at the structure, which DFT may not use (20 atoms): 8 s on 4 vCPUs (AMD EPYC).", "The learned potential PET-OMat, screening and relaxations of candidate slabs, 4 runs: from 30 s (at most 96 atoms, 1 face) to 2.3 min (at most 120 atoms, 5 faces) on 16 vCPUs, summing to 4.9 min.", "r²SCAN relaxation in a fixed cell, 4 runs (spin-polarised, cell with vacuum): from 43 s (20 atoms, 108 k-points, 4 steps) to 4.3 min (60 atoms, 24 k-points, 6 steps) on 16 vCPUs, summing to 11 min.", "r²SCAN single point, 7 runs (spin-polarised): from 70 s (20 atoms, 544 k-points) to 4.5 min (60 atoms, 34 k-points, cell with vacuum) on 16 vCPUs (AMD EPYC), summing to 17 min.", "Together these used 8.7 vCPU-hours.", "These runs were for 4 cuts of its faces together."]}}